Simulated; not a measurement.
{"formula": "AgInSeS", "space_group": "Cc", "property": "point defect", "of": {"defect": "Er on Ag's site"}, "method": {"name": "r²SCAN+rVV10 supercell at one k-point, searched from several starting structures in PBEsol, corrected for its size, and set against HSE06's band edges, with the 4f electrons of Er held in the core, as many as Er³⁺ has", "program": "VASP 6.6.1, with our DFT code for the band edges and the permittivity, and pydefect 0.10.1 for the correction", "known_error": "This sort of defect wasn't checked systematically, but donors' levels deeper than 0.1 eV were 0.4 eV from measured ones on average, and anion vacancies' 0.6 eV; any level at which the 4f shell of Er gains or loses an electron is missing, and so is any charge that needs one; formation energies were 0.5 eV off for Schottky and Frenkel pairs, nearly all in halides, and a like calculation of neutral oxygen vacancies was 0.8 eV off."}, "notes": ["Charges from +2 to 0 were calculated, in a supercell of 48 atoms whose images lie 11.1 Å apart. There, at one mean-value k-point, away from Γ, VASP relaxed eight defect structures with PBEsol, and then, with r²SCAN+rVV10, the best at each charge that the defect held. A relaxation stops, often at its first step in the second functional, once it is predicted to gain under 4 meV more in the first or 8 meV in the second, and that gain is counted. One that runs out of steps may have up to 50 meV left. The size correction (after Kumagai and Oba) uses a static permittivity of 10.2 to 11.0 by axis.", "Only the nearest neighbours are listed, so longer bonds may be left out.", "The remaining notes are on the crystal's structure and ground state.", "r²SCAN+rVV10 puts Cu's and Ag's filled d levels too high, so such a compound's gap is typically 0.6 to 1.1 eV too narrow, and can close."], "caution": "Some of these results are doubtful; see the notes after them.", "values": {"host_band_gap_eV": 1.22, "stable_charges": [2, 1, 0], "further_charges_may_be_stable": true, "transition_levels": [{"charges": "+2/+1", "above_valence_band_eV": 1.16, "below_conduction_band_eV": 0.06, "kind": "shallow donor"}, {"charges": "+1/0", "above_valence_band_eV": 1.21, "below_conduction_band_eV": 0.01, "kind": "shallow donor"}], "formation_energy_with_fermi_level_at_valence_band_top_eV": {"+2": 0.55, "+1": 1.71, "0": 2.92}, "formation_energy_with_fermi_level_in_mid_gap_eV": 1.77, "growth_for_these_energies": {"favours_the_defect": "most", "chemical_potentials_from_elements_at_0_K_eV": {"Er": -5.31, "Ag": 0.0}, "in_equilibrium_with": ["elemental Ag", "solid AgIn₅S₈ from the Materials Project", "solid AgInSe₂ from the Materials Project", "solid Er₂S₃ from the Materials Project"]}}, "structure": {"cell": {"a": 8.453, "b": 8.481, "c": 7.111, "beta": 126.01}, "sites": [["Ag", "4a", 0, 0.1519, 0], ["In", "4a", 0.0113, 0.3753, 0.504], ["Se", "4a", 0.1328, 0.1187, 0.746], ["S", "4a", 0.1329, 0.3884, 0.2602]], "relaxed_in": "r²SCAN+rVV10", "starting_structure": "a calculated one from the Open Quantum Materials Database"}, "ground_state": {"method": "r²SCAN+rVV10", "program": "our DFT code", "energy_above_hull_meV_per_atom": 5, "magnetic_order": "none"}, "notes_on_the_results": {"notes": ["Aligned by the mean electrostatic potential, HSE06's valence-band top lies 0.39 eV below r²SCAN+rVV10's, and its conduction-band bottom 0.23 eV above r²SCAN+rVV10's, whose gap is 0.60 eV with the supercell's settings. Unless it is said below, a deep level stays put while those edges move, so its depth changes by that edge's shift.", "The level (+2/+1) is shallow: no deeper state of its electron was found by a search that began in PBEsol, and a hydrogen-like model with a calculated band mass of 0.12 free-electron masses binds it by roughly 0.06 eV. The level (+1/0) is shallow: no deeper state of its electron was found by a search that began in PBEsol, and a hydrogen-like model with a calculated band mass of 0.12 free-electron masses binds it by roughly 0.015 eV.", "At a charge of +2, it has 2 S at 2.59 Å and 2 Se at 2.72 Å, where Ag had 2 S at 2.50 to 2.54 Å and 2 Se at 2.64 to 2.70 Å.", "These energies put the crystal 5 meV per atom above its competing phases of other formulas, which is within the functional's error, so it is taken as level with them, which narrows the chemical potentials' range or fixes them.", "The 4f electrons of Er are held in the core, so any band edge, level or trapping that they would bring is left out. No run was made at a negative charge, since the search stops where PBEsol shows no level of the defect's own for more electrons, so such a state isn't ruled out."]}, "run_times": {"this_property": ["Our DFT code, r²SCAN single point, 2 runs (8 atoms): 11 s (48 k-points) and 23 s (200 k-points) on 4 vCPUs (AMD EPYC).", "Our DFT code, r²SCAN single point with band energies (8 atoms, 120 k-points, bands at 172 k-points): 20 s on 16 vCPUs (AMD EPYC).", "Our DFT code, r²SCAN single point with band energies, 2 runs (8 atoms): 12 s (100 k-points, bands at 4 k-points) and 19 s (120 k-points, bands at 5 k-points) on 4 vCPUs (AMD EPYC).", "Our DFT code, HSE06 single point with band energies (8 atoms, 75 k-points, bands at 1 k-point): 78 s on 16 vCPUs (AMD EPYC).", "Our DFT code, r²SCAN DFPT Γ-point phonons, permittivity and Born charges with their ground state (8 atoms, 200 k-points, further k-points of its own for the field's response): 2.6 min on 16 vCPUs (AMD EPYC).", "pydefect, finite-size charge corrections, 5 runs: 1 to 3 s each on 4 vCPUs, summing to 12 s.", "Its runs, timed or not, include those on the perfect crystal, and any on an element, but not those behind its hull of competing phases."]}}